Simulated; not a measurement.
{"fragment": "SiI3OCH3", "formula": "SiCH3OI3", "face": "TaSi₂(10-12)", "about": "Part of a network of reactions for the thermal atomic layer deposition of TaSi2 on itself. The slab was cut from the crystal at rev-vdW-DF2's lattice (a = 4.800, c = 6.586 Å), and is 7.6 Å thick, with its lowest 52% of atoms held and Si outermost. In rev-vdW-DF2 it had the lowest surface energy of 24 endings of 6 low-index faces that aren't polar, each in its smallest cell, at chemical potentials midway between those of the film's equilibria with its two neighbouring solids. In rev-vdW-DF2's tests of this slab with Cl, CO and an adatom, a finer k-mesh than the energies' moved an energy of adsorption by up to 0.009 eV (0.6%), a wider cell (where the site was the same) by 0.01 eV (0.7%), and more held layers by 0.06 eV (3.8%), where the percentages are of those energies' mean size.", "method": "Plane-wave PAW DFT. rev-vdW-DF2 made the structures and vibrations, from starts that learned potentials proposed, and r²SCAN+rVV10, optB88-vdW and RPBE are single points on those structures. optB88-vdW is close kin to rev-vdW-DF2, so their agreement shows little, and RPBE has no dispersion, so it binds large fragments too weakly. A star marks what is adsorbed. Each fragment is alone in its cell on a clean face, where a film that grows is crowded and rough. Energies are electronic, with no zero-point energy unless they say so. The slab is Ta27Si60, with its lowest 45 atoms held, in a cell of 1.53 nm² by 27.5 Å, with a dipole correction. Its k-mesh is 2×2 shifted for structures and 3×3 shifted for energies, which are extrapolated from a Gaussian smearing of 0.2 eV. Each energy had a search for lower electronic states. rev-vdW-DF2's also tested for a magnet, and the other methods have spin only where it found one. Free molecules and solids were relaxed in rev-vdW-DF2 too, in cells and meshes of their own, and each method has one cutoff for them and the slab. Atoms count as bonded within 1.22 times the sum of their covalent radii plus 0.1 Å, and hollows of different stacking aren't told apart. Wavenumbers are with the slab held still, so by the reduced mass the stretch of a bond to one of its atoms is too low, by up to about half where that atom is much the lighter.", "search": "The learned potential PET-MAD relaxed 112 starts, which were made by bringing the free molecule down onto the face, so a form that lies behind a barrier isn't among them. It then tried 96 changes to the lowest. Another learned potential relaxed 144 more starts. DFT relaxed 5 of the proposed structures.", "known_errors": ["Against 9 binding energies of H, O and small molecules on Ru, Rh and Ir, derived from measurements, the mean absolute error was 0.33 eV (29% of the mean size) in rev-vdW-DF2, 0.49 (43%) in r²SCAN+rVV10, 0.33 (29%) in optB88-vdW and 0.29 (25%) in RPBE. In rev-vdW-DF2, all of them were too strong. RPBE's error is mostly that of NH₃ and two alkanes, which it binds too weakly or not at all. In rev-vdW-DF2, 7 differences between them of over 0.2 eV (0.61 on average) were 25% off, and 100% had the right sign. So rev-vdW-DF2 missed our pass mark (0.2 eV and 25%, with differences under 50% off and 85% right in sign). Trends between faces are barely tested. No measured case had a halogen, a precursor or a large ligand, or was on Mo or a compound.", "A random 75 early fragments were searched again, about three times as hard and from another seed. In rev-vdW-DF2 that found a state over 0.1 eV lower (3% of a mean formation energy) in 6 of them, by at most 0.8 eV. The larger ones among them had had about 50 to 65 starts on PET-MAD, where later ones have 112."], "adsorption_energy_eV": {"reaction": "SiI3OCH3(g) → SiI3OCH3*", "rev-vdW-DF2": -0.7, "r²SCAN+rVV10": -0.71, "optB88-vdW": -0.78, "RPBE": 0.43, "range": "1.21 eV, 185% of their mean size (0.08 eV without RPBE)", "signs": "differ, but only by RPBE's"}, "formation_energy_eV": {"reaction": "CH4(g) + H2O(g) + SiH4(g) + 3 HI(g) → SiI3OCH3* + 5 H2(g)", "rev-vdW-DF2": -2.47, "r²SCAN+rVV10": -2.49, "optB88-vdW": -2.67, "RPBE": -0.73, "range": "1.94 eV, 93% of their mean size (0.20 eV without RPBE)", "signs": "agree"}, "desorption": {"about": "Whole, by detailed balance with an ideal gas, assuming that every collision sticks with no barrier, on 15 sites a nm². It may react sooner. The adsorbate's atoms vibrate harmonically on a rigid slab, with imaginary modes and those under 50 cm⁻¹ raised to that, which understates the entropy of what is loosely bound.", "°C": [200, 300, 400], "rev-vdW-DF2_zero_point_change_on_adsorbing_eV": 0.01, "free_energy_of_adsorption_at_10_Pa_eV": {"rev-vdW-DF2": [0.73, 1.01, 1.29], "r²SCAN+rVV10": [0.72, 1.01, 1.29], "optB88-vdW": [0.65, 0.94, 1.22]}, "log10_rate_constant_per_s": {"rev-vdW-DF2": [11.3, 12.4, 13.2], "r²SCAN+rVV10": [11.3, 12.4, 13.2], "optB88-vdW": [10.5, 11.8, 12.6], "range": [0.8, 0.6, 0.6]}, "unbound_at_this_structure_or_too_weakly_bound_for_a_rate_in": ["RPBE"]}, "in_rev-vdW-DF2": {"bonded": "I to 1 Ta", "bonds_to_the_slab_Å": {"I8–Ta(s)": [3.08]}, "own_bonds_Å": {"C1–H2": 1.1, "C1–H3": 1.1, "C1–H4": 1.1, "C1–O5": 1.44, "O5–Si6": 1.64, "Si6–I7": 2.44, "Si6–I8": 2.55, "Si6–I9": 2.46}, "bader_charge_e": -0.02, "bader_charges_e": {"C1": 0.46, "H2": 0.05, "H3": 0.02, "H4": 0.03, "O5": -1.35, "Si6": 1.97, "I7": -0.41, "I8": -0.35, "I9": -0.44}, "work_function_eV": {"clean": 4.94, "with_it": 4.41}, "d_band_centre_of_the_bonded_atoms_when_clean_eV": 0.62, "largest_move_of_a_slab_atom_Å": 0.14, "wavenumbers_cm-1": "12 20 23 32 36 42 66 86 89 95 116 128 190 200 263 359 431 735 1042 1135 1150 1423 1438 1440 2925 3000 3033", "poses_and_their_eV_above_it_on_the_structures_mesh": [["I to 1 Ta", 0.0], ["I to 1 Ta", 0.04], ["I to 1 Ta", 0.1], ["I to 1 Ta", 0.12]], "structure_Å": "C1 0.00 0.00 3.09; H2 0.76 -0.59 2.56; H3 -0.06 1.00 2.64; H4 0.26 0.08 4.16; O5 -1.25 -0.69 2.95; Si6 -2.70 -0.20 3.52; I7 -4.31 -1.91 2.84; I8 -3.32 1.98 2.34; I9 -2.59 0.29 5.93; Ta(s) -3.51 1.37 -0.68"}, "run_times": ["a search for a fragment's poses with the learned potential PET-MAD (96 atoms): 512 s on 16 vCPUs (AMD EPYC).", "relaxations with a learned potential, and not DFT (96 atoms): 24 s on one shared H100.", "rev-vdW-DF2 relaxation of a slab, 6 runs (87 to 96 atoms): 36 to 1,713 s each on 16 vCPUs (AMD EPYC, Intel Xeon).", "rev-vdW-DF2 single point on a slab, with a search for lower electronic states, 3 runs (87 to 96 atoms): 43 to 578 s each on 16 vCPUs (AMD EPYC).", "r²SCAN+rVV10 single point on a slab, with a search for lower electronic states, 2 runs (87 to 96 atoms): 309 to 333 s each on 16 vCPUs (AMD EPYC, Intel Xeon).", "optB88-vdW single point on a slab, with a search for lower electronic states, 2 runs (87 to 96 atoms): 106 to 116 s each on 16 vCPUs (AMD EPYC).", "RPBE single point on a slab, with a search for lower electronic states, 2 runs (87 to 96 atoms): 67 to 105 s each on 16 vCPUs (AMD EPYC, Intel Xeon).", "rev-vdW-DF2 force constants of an adsorbate by finite differences in the DFT code, 2 runs (96 atoms): 581 to 701 s each on 16 vCPUs (AMD EPYC)."]}